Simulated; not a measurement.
{"formula": "SrAl2S4", "space_group": "Cccm", "property": "orbital make-up of the electronic states", "method": {"name": "r²SCAN, with Löwdin's projections of the states", "program": "our DFT code", "known_error": "In our tests on 61 crystals, our DFT code and VASP agreed within 0.05 eV on a centre and 1 point on a share nine times in ten, but another choice of orbitals often changes a share by 10 to 60% of itself, and typically moves a centre by 0.1 eV, or by 0.3 for an early metal's d and 0.7 for a metal's p."}, "notes": ["Our DFT code projects the states on free atoms' orbitals, made orthogonal by Löwdin's method, and our own script averages over energy, so counts and shares are approximate.", "A shell's centre is the mean energy of the middle 80% of its filled states, over all its element's atoms, and its marks are the means around their 10% and 90% points. Its count includes its share of the bonds, so a formally empty shell has one too.", "Energies are from the valence-band top, and states are counted down to −17 eV. A shell may have gaps between its marks, so its centre is a mean and needn't be a level. Weight in a distant band can pull a mark far out, and the centre too.", "The shares of the highest filled and the lowest empty state are means over any states that are degenerate with them. Those within 0.3 eV can differ, since a flatter band nearby can outweigh that state.", "The rest of the states lies in shells that aren't named, such as most elements' outer s, or in no orbital, as between the atoms. Most metals' empty p shells aren't projected on, so their neighbours' counts and shares take in part of that weight.", "The empty d shell of Sr is projected on for the shares, and not for the counts.", "The d shell of Sr is wide enough to take in part of the neighbours' states, so its weight in the filled states can be too high.", "The remaining notes are on the crystal's structure and ground state.", "A real form can lie above another if it is made at high pressure or temperature. DFT can also misrank two forms, as r²SCAN puts rutile above anatase, and hcp Co above bcc.", "The gap in r²SCAN is typically 20 to 30% too narrow, by our tests."], "caution": "The crystal's structure or ground state is in some doubt; see the notes after the results.", "values": {"filled_shells": {"Al 3p": {"electrons_per_atom": 1.6, "centre_eV": null, "lower_mark_eV": null, "upper_mark_eV": -1.4}, "S 3p": {"electrons_per_atom": 4.9, "centre_eV": -1.67, "lower_mark_eV": -4.0, "upper_mark_eV": -0.4}}, "shares_within_0.3_eV_of_the_valence_band_top_percent": {"S 3p": 94, "Sr 4d": 3, "Al 3p": 1, "the rest": 2}, "shares_within_0.3_eV_of_the_conduction_band_bottom_percent": {"Sr 4d": 57, "Al 3p": 6, "S 3p": 3, "the rest": 34}, "shares_of_the_highest_filled_state_percent": {"S 3p": 96, "Sr 4d": 1, "the rest": 2}, "shares_of_the_lowest_empty_state_percent": {"Sr 4d": 75, "Al 3p": 3, "the rest": 22}}, "structure": {"cell": {"a": 5.936, "b": 10.555, "c": 10.584}, "sites": [["Sr", "4a", 0, 0, 0.25], ["Al", "8l", 0.001, 0.2606, 0], ["S", "8k", 0.25, 0.25, 0.1614], ["S", "8l", 0.2337, 0.911, 0]], "relaxed_in": "r²SCAN", "starting_structure": "a calculated one from the Materials Project"}, "ground_state": {"method": "r²SCAN", "program": "our DFT code", "energy_above_hull_meV_per_atom": 9, "magnetic_order": "none"}, "notes_on_the_results": {"notes": ["Part of Al 3p lies far down, among the s bands, which pull its lower mark down to −12.0 eV, and can pull its centre too, which comes out at −6.01 eV, so neither is given as a value.", "The remaining notes are on the crystal's structure and ground state.", "The crystal lies 9 meV per atom above another structure of this formula, one from the Materials Project in space group Fddd."]}, "run_times": {"this_property": ["Our DFT code, r²SCAN single point with density of states, 2 runs (14 atoms, 75 k-points, 726-point k-mesh for the density of states): 14 s each on 16 vCPUs (AMD EPYC).", "Of these, the runs added for the analysis of the shells (methods run: r²SCAN) used 3.7 vCPU-minutes.", "Of these, the runs added for the analysis of the band edges (methods run: r²SCAN) used 3.7 vCPU-minutes.", "A calculation may also rest on runs that weren't added for it."]}}